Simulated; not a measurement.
{"formula": "Bi3InTe6", "space_group": "Cmc2_1", "property": "electric field gradients and quadrupole couplings", "method": {"name": "r²SCAN+rVV10", "program": "dft", "known_error": "In our tests on 74 crystals, 83 quadrupole couplings of various elements lay typically 10% from the measured ones, and within 25% four times in five, though small ones can be far off."}, "notes": ["The gradients are for atoms at rest. Vzz is the tensor's principal value of largest size. A coupling is the size of eQVzz/h, for the isotope's tabulated quadrupole moment Q (Stone, IAEA, INDC(NDS)-0833, 2021, and for Bi arXiv:2503.19488). A site's number counts its element's sites in the structure's order. The gradients are calculated with harder PAW data than usual, which can change the gradients at elements other than Bi by about a tenth.", "Spin–orbit coupling is left out, which can move the gradients at and beside Bi, In and Te. In our tests it moved some heavy elements' by next to nothing, and Bi's in Bi₂Se₃ by over half.", "The remaining notes are on the crystal's structure and ground state.", "The ground state's band edges weren't searched for again with spin–orbit coupling, so its gap with that may be too wide. The ground state's two gaps alone don't show whether spin–orbit coupling has inverted the bands.", "Without spin–orbit coupling, the gap in r²SCAN+rVV10 of a compound of Pb, Bi or Po can be far wider than the real one, as it is in PbTe and Bi₂Te₃.", "With spin–orbit coupling a gap in r²SCAN+rVV10 is usually too narrow, unless the bands are inverted, so it needn't be nearer the real one than the gap without."], "caution": "Some of these results are doubtful; see the notes after them.", "structure": {"cell": {"a": 12.346, "b": 15.426, "c": 7.385}, "sites": [["Bi", "4a", 0, 0.0856, 0], ["Bi", "8b", 0.1822, 0.392, 0.1138], ["In", "4a", 0, 0.3046, 0.665], ["Te", "4a", 0, 0.2741, 0.2973], ["Te", "4a", 0, 0.4648, 0.8462], ["Te", "8b", 0.168, 0.0369, 0.3038], ["Te", "8b", 0.1715, 0.2255, 0.8574]], "relaxed_in": "r²SCAN+rVV10", "starting_structure": "a calculated one from the Alexandria database"}, "values": {"sites": {"Bi1": {"Vzz_1e21_V_per_m2": -2.62, "asymmetry": 0.28, "Vzz_axis": "at 42° to its shortest bond (to Te)", "isotope": "209Bi", "quadrupole_coupling_size_MHz": 26.7, "highest_NQR_line_MHz": 4.43}, "Bi2": {"Vzz_1e21_V_per_m2": 8.86, "asymmetry": 0.59, "Vzz_axis": "at 48° to its shortest bond (to Te)", "isotope": "209Bi", "quadrupole_coupling_size_MHz": 90.4, "highest_NQR_line_MHz": 14.6}, "In": {"Vzz_1e21_V_per_m2": -7.0, "asymmetry": 0.13, "isotope": "115In", "quadrupole_coupling_size_MHz": 131, "highest_NQR_line_MHz": 21.7}, "Te1": {"Vzz_1e21_V_per_m2": 26.4, "asymmetry": 0.06}, "Te2": {"Vzz_1e21_V_per_m2": 8.68, "asymmetry": 0.49}, "Te3": {"Vzz_1e21_V_per_m2": 11.2, "asymmetry": 0.56}, "Te4": {"Vzz_1e21_V_per_m2": 13.2, "asymmetry": 0.97}}}, "ground_state": {"method": "r²SCAN+rVV10", "program": "dft", "energy_above_hull_meV_per_atom": 111, "magnetic_order": "none"}, "notes_on_the_results": {"notes": ["By Löwdin's projections, Bi1's p orbital along the axis of Vzz holds 0.85 electrons, and the two across it 0.85 each on average; Bi2's p orbital along the axis of Vzz holds 0.83 electrons, and the two across it 0.86 each on average. These counts move charge from anions to cations, so they compare only between sites with like neighbours, and to about 0.03 electron. In our tests an imbalance of under 0.2 electron followed the gradient poorly.", "Where the asymmetry is near 1, Vzz's sign and axis say little."]}, "run_times": {"this_property": ["r²SCAN+rVV10 single point with electric field gradients (20 atoms, 54 k-points, 800 eV cutoff): 78 s on 16 vCPUs (AMD EPYC).", "r²SCAN+rVV10 single point (20 atoms, 54 k-points): 57 s on 16 vCPUs (AMD EPYC).", "Together these used 36 vCPU-minutes."]}}